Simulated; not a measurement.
{"material": "amorphous Y₀.₈Ga₀.₂O₁.₅ on monolayer MoS₂", "family": "amorphous insulators on monolayer channels", "design": {"channel": "MoS2", "host": "Y", "guest": "Ga", "share": 0.2, "nitrogen": 0}, "what": "one periodic stack of amorphous Y₀.₈Ga₀.₂O₁.₅ and monolayer MoS₂, with two interfaces", "formula": "Ga9Mo12Y37H8O73S24", "method": "A stack is periodic, with one perfect trigonal prismatic sheet of 12 formula units between the two faces of a film of the insulator. The film was melted and quenched alone by the learned potential PET-MAD, with every mass set to 25 u, and four hydrogens on each face, which extra anions balance (two H₂O in an oxide). Restraints kept it within 21 Å, the anions apart, and each hydrogen on an anion near its face. That potential, with D3's dispersion, laid the sheet on the film and set the stack's height. Then r²SCAN+rVV10 relaxed its atoms for up to about eight steps at Γ, and r²SCAN at one other k-point lined up the sheet and the film's middle by the potentials at their atoms. The insulator's edges are medians over 6 cells of the glass alone, which PET-MAD quenched and r²SCAN relaxed. They are from PBE0 with 1/ε∞ of exact exchange, in one snapshot of PET-MAD's zero-point and 300 K vibrations. The sheet is cut from the 2H crystal, as r²SCAN+rVV10 relaxes that. Its edges are the free sheet's in HSE06, each moved as spin–orbit coupling moves r²SCAN's. The code is our DFT code, but for the crystal, the spin–orbit shifts and the glass's ε∞, which are VASP's.", "check_against_measurements": {"summary": "This method failed its check, against 20 barriers for holes by photoemission on MoS₂ and WS₂ of one or more layers. A change of insulator was 1.31 eV off (root mean square), where 0.5 was allowed and predicting no change gives 1.28. The values were 1.0 eV off, and the worst, one each of TiO₂ and ZnO, 2.5 eV. Three changes of channel on silica were 0.95 eV off, against 0.57. Six conduction edges by internal photoemission were from 0.4 eV too low to 1.4 eV too high. These figures are from before hydrogen was tethered to the anions in the melt. The channel's gap, which the barrier for electrons subtracts, is unchecked, as are the density, the permittivity and the bonds.", "properties": {}}, "caveats": ["The barriers rest on the dipoles of the film's faces, which the potential and the assumed amount of hydrogen set, and the standard errors leave that out. The potential feels no long-range field, and nothing keeps a film unpolarised. So a stack's barriers are for the film's middle, between faces whose own can differ by 2 eV. An insulator that is grown on a sheet may meet it quite differently, and its screening of the sheet's gap isn't included.", "A stack has a gap if r²SCAN gives it over 0.3 eV at its one k-point. The others are averaged in, and the mean is unsound if they are the majority.", "By our own rule, a cell is partly crystallised if its cations' strongest Bragg peak is over half a perfect crystal's. Glassy ones have 0.15 to 0.4 of it, and some lie between.", "The hybrid's gaps of these glasses can miss those of real films by about 2 eV either way. Silica's is 9.9 eV against a measured 8.9 (Afanas'ev and Stesmans, 2000).", "The quick quench leaves defects in some films, such as molecules of water, or silicon with under four anions."], "this_stack": {"electron_barrier_ev": 2.882, "hole_barrier_ev": 0.565, "r2scan_gap_at_one_k_point_ev": 1.46}, "mean_of_all_stacks": {"electron_barrier_ev": 3.084, "hole_barrier_ev": 0.362, "percent_with_a_gap": 100.0}, "partly_crystallised": false, "strongest_bragg_peak_of_the_cations": 0.182, "closest_pair_across_without_hydrogen": {"atoms": "S–O", "angstrom": 2.84}, "hydrogens_on_no_anion": 0, "oxygens_with_two_or_more_hydrogens": 0, "quench_ps": 14.7, "structure_from_learned_potential": {"lattice_angstrom": [[11.0, 0.0, 0.0], [-5.5, 9.526, 0.0], [0.0, 0.0, 26.203]], "sites_fractional": [["Mo", 0.1794, 0.6704, 0.0578], ["S", 0.8459, 0.3359, 0.9995], ["S", 0.8444, 0.3396, 0.1188], ["Mo", 0.3465, 0.0047, 0.0587], ["S", 0.0113, 0.6705, 0.9985], ["S", 0.0086, 0.6675, 0.115], ["Mo", 0.1811, 0.1714, 0.0606], ["S", 0.8447, 0.8398, 0.9995], ["S", 0.8455, 0.8355, 0.1186], ["Mo", 0.3459, 0.5043, 0.0591], ["S", 0.0133, 0.1706, 0.0036], ["S", 0.0131, 0.1724, 0.1201], ["Mo", 0.5137, 0.8385, 0.0585], ["S", 0.1782, 0.5019, 0.9995], ["S", 0.1801, 0.5073, 0.1186], ["Mo", 0.5123, 0.3375, 0.0589], ["S", 0.1799, 0.0065, 0.9998], ["S", 0.1787, 0.0016, 0.1183], ["Mo", 0.6794, 0.6711, 0.0585], ["S", 0.3447, 0.3367, 0.0001], ["S", 0.3479, 0.3397, 0.119], ["Mo", 0.8457, 0.0035, 0.061], ["S", 0.5124, 0.6703, 0.9994], ["S", 0.5135, 0.6722, 0.1179], ["Mo", 0.6797, 0.1728, 0.0596], ["S", 0.3463, 0.8388, 0.9989], ["S", 0.3461, 0.8373, 0.1173], ["Mo", 0.8424, 0.5014, 0.0575], ["S", 0.5131, 0.1712, 0.9994], ["S", 0.5117, 0.1713, 0.1184], ["Mo", 0.011, 0.8378, 0.058], ["S", 0.6767, 0.5035, 0.9988], ["S", 0.679, 0.5045, 0.1175], ["Mo", 0.0117, 0.3391, 0.0603], ["S", 0.6853, 0.0097, 0.0014], ["S", 0.6779, 0.0047, 0.119], ["O", 0.1243, 0.502, 0.7902], ["O", 0.6939, 0.4399, 0.5992], ["O", 0.0084, 0.212, 0.8905], ["Ga", 0.8667, 0.372, 0.2874], ["O", 0.4744, 0.7934, 0.3729], ["O", 0.5433, 0.0537, 0.4581], ["O", 0.2845, 0.2333, 0.4468], ["O", 0.5603, 0.8881, 0.9005], ["Y", 0.1297, 0.0578, 0.4027], ["Y", 0.1783, 0.5667, 0.5279], ["O", 0.655, 0.1745, 0.8586], ["Y", 0.1059, 0.6978, 0.7906], ["O", 0.3266, 0.9464, 0.6389], ["O", 0.5147, 0.5005, 0.5395], ["O", 0.7289, 0.6987, 0.8525], ["Y", 0.8254, 0.1099, 0.364], ["O", 0.5522, 0.1286, 0.3536], ["Y", 0.3352, 0.9862, 0.7269], ["O", 0.9993, 0.3599, 0.2497], ["O", 0.9261, 0.483, 0.5199], ["Y", 0.1364, 0.7445, 0.6306], ["O", 0.2998, 0.1039, 0.5464], ["Y", 0.7389, 0.6292, 0.7732], ["O", 0.2183, 0.0899, 0.7098], ["O", 0.7583, 0.8058, 0.72], ["O", 0.9492, 0.8241, 0.3054], ["Y", 0.0345, 0.709, 0.4675], ["O", 0.5251, 0.5398, 0.6606], ["Ga", 0.6252, 0.7279, 0.6696], ["O", 0.3622, 0.741, 0.8146], ["O", 0.8692, 0.9411, 0.3841], ["O", 0.062, 0.2114, 0.3641], ["O", 0.6669, 0.6907, 0.3168], ["O", 0.1602, 0.7902, 0.2131], ["O", 0.0184, 0.9775, 0.4852], ["Y", 0.6719, 0.2646, 0.4161], ["O", 0.6319, 0.4039, 0.7445], ["Ga", 0.9135, 0.3125, 0.5027], ["O", 0.5853, 0.6645, 0.4556], ["O", 0.6518, 0.9208, 0.811], ["Ga", 0.4395, 0.6864, 0.4285], ["O", 0.8628, 0.3516, 0.7124], ["Ga", 0.8147, 0.8727, 0.3131], ["O", 0.2495, 0.4458, 0.6949], ["O", 0.8652, 0.5321, 0.8229], ["Y", 0.1568, 0.6191, 0.2645], ["O", 0.5015, 0.5796, 0.7726], ["O", 0.1204, 0.5836, 0.4446], ["O", 0.8838, 0.6823, 0.4111], ["O", 0.0969, 0.3475, 0.4951], ["O", 0.8437, 0.6897, 0.5217], ["O", 0.3545, 0.5036, 0.4042], ["O", 0.2688, 0.0723, 0.3393], ["Y", 0.7411, 0.3044, 0.7897], ["Y", 0.7149, 0.0101, 0.7355], ["Y", 0.1868, 0.3903, 0.8488], ["Y", 0.5419, 0.7154, 0.5388], ["O", 0.366, 0.5149, 0.8886], ["Y", 0.1253, 0.4231, 0.3995], ["O", 0.2127, 0.7432, 0.7134], ["Y", 0.6766, 0.3141, 0.6685], ["O", 0.0749, 0.4249, 0.6066], ["Ga", 0.5049, 0.422, 0.6036], ["Y", 0.4685, 0.966, 0.8343], ["Y", 0.1704, 0.1949, 0.5184], ["Y", 0.0408, 0.3153, 0.7396], ["O", 0.3495, 0.6502, 0.5972], ["O", 0.7977, 0.1817, 0.5497], ["O", 0.2418, 0.8083, 0.3113], ["Y", 0.4908, 0.4303, 0.4509], ["Y", 0.5099, 0.9195, 0.6263], ["Y", 0.3462, 0.6453, 0.7417], ["O", 0.8219, 0.1945, 0.4481], ["O", 0.3765, 0.708, 0.4898], ["O", 0.1535, 0.1142, 0.2384], ["Ga", 0.7593, 0.494, 0.5331], ["O", 0.8255, 0.0316, 0.2902], ["Y", 0.3519, 0.9622, 0.5091], ["Y", 0.8061, 0.8098, 0.4488], ["O", 0.5231, 0.8128, 0.6961], ["Y", 0.5194, 0.6934, 0.8517], ["O", 0.9649, 0.7572, 0.7535], ["Y", 0.7813, 0.0798, 0.8673], ["O", 0.3639, 0.3748, 0.2954], ["O", 0.2642, 0.9227, 0.8041], ["O", 0.0292, 0.1023, 0.5894], ["O", 0.5224, 0.9363, 0.5479], ["O", 0.1661, 0.7601, 0.5463], ["O", 0.2232, 0.9076, 0.4373], ["Y", 0.1507, 0.9223, 0.2749], ["Y", 0.4709, 0.2613, 0.317], ["Y", 0.2474, 0.1115, 0.6242], ["O", 0.6497, 0.3799, 0.4813], ["O", 0.9398, 0.563, 0.2883], ["Y", 0.4003, 0.3696, 0.7288], ["Y", 0.373, 0.9264, 0.3736], ["Ga", 0.6751, 0.0415, 0.5024], ["O", 0.6906, 0.8225, 0.6087], ["O", 0.931, 0.1062, 0.6967], ["Y", 0.4328, 0.5908, 0.319], ["O", 0.7378, 0.9106, 0.5085], ["O", 0.0282, 0.8646, 0.6335], ["Ga", 0.2567, 0.4682, 0.6253], ["Y", 0.9092, 0.199, 0.621], ["Y", 0.8973, 0.885, 0.5659], ["O", 0.8643, 0.1895, 0.7938], ["O", 0.4571, 0.2692, 0.655], ["O", 0.1966, 0.4971, 0.3232], ["O", 0.5977, 0.4075, 0.3768], ["O", 0.3706, 0.6456, 0.2444], ["O", 0.5539, 0.0885, 0.7553], ["O", 0.858, 0.3273, 0.3565], ["Y", 0.1311, 0.2801, 0.2842], ["Y", 0.806, 0.6026, 0.337], ["O", 0.6837, 0.113, 0.6536], ["O", 0.6775, 0.3329, 0.268], ["Y", 0.9895, 0.9342, 0.7087], ["O", 0.2948, 0.3348, 0.5977], ["O", 0.2189, 0.3017, 0.7819], ["H", 0.118, 0.1001, 0.2041], ["H", 0.0956, 0.7618, 0.185], ["H", 0.4327, 0.6986, 0.2171], ["H", 0.6884, 0.3764, 0.235], ["H", 0.0291, 0.2009, 0.9256], ["H", 0.7803, 0.7019, 0.8825], ["H", 0.5282, 0.8779, 0.9352], ["H", 0.8463, 0.5281, 0.8589]]}, "structure_after_r2scan": {"lattice_angstrom": [[11.0, 0.0, 0.0], [-5.5, 9.526, 0.0], [0.0, 0.0, 26.203]], "sites_fractional": [["Mo", 0.1999, 0.5907, 0.0591], ["S", 0.866, 0.2578, 0.999], ["S", 0.867, 0.2587, 0.1189], ["Mo", 0.3672, 0.9254, 0.059], ["S", 0.0339, 0.5915, 0.9992], ["S", 0.0334, 0.5903, 0.1186], ["Mo", 0.2024, 0.0929, 0.0585], ["S", 0.8678, 0.7584, 0.9996], ["S", 0.8681, 0.7578, 0.119], ["Mo", 0.3675, 0.4257, 0.0587], ["S", 0.0336, 0.091, 0.0001], ["S", 0.035, 0.0928, 0.1182], ["Mo", 0.5344, 0.7582, 0.059], ["S", 0.2002, 0.4249, 0.9993], ["S", 0.2005, 0.4247, 0.1188], ["Mo", 0.5336, 0.2588, 0.0589], ["S", 0.2012, 0.9251, 0.9991], ["S", 0.2019, 0.9272, 0.1182], ["Mo", 0.7006, 0.592, 0.0591], ["S", 0.368, 0.2597, 0.9988], ["S", 0.3676, 0.2592, 0.1186], ["Mo", 0.8677, 0.9244, 0.0598], ["S", 0.5346, 0.5923, 0.9991], ["S", 0.5337, 0.5917, 0.1188], ["Mo", 0.701, 0.0919, 0.0592], ["S", 0.3662, 0.7572, 0.9998], ["S", 0.3671, 0.7583, 0.1183], ["Mo", 0.867, 0.4244, 0.0588], ["S", 0.534, 0.0923, 0.9996], ["S", 0.534, 0.0922, 0.1187], ["Mo", 0.0351, 0.7586, 0.0592], ["S", 0.7003, 0.4255, 0.9993], ["S", 0.7005, 0.4249, 0.1186], ["Mo", 0.0332, 0.2592, 0.0591], ["S", 0.704, 0.9256, 0.0003], ["S", 0.7006, 0.925, 0.1191], ["O", 0.1224, 0.5303, 0.7902], ["O", 0.689, 0.461, 0.5991], ["O", 0.0096, 0.227, 0.8926], ["Ga", 0.8517, 0.3852, 0.2872], ["O", 0.4627, 0.8125, 0.3719], ["O", 0.5361, 0.072, 0.4574], ["O", 0.2773, 0.2581, 0.4461], ["O", 0.5618, 0.9185, 0.9005], ["Y", 0.1235, 0.0779, 0.4033], ["Y", 0.173, 0.589, 0.529], ["O", 0.6557, 0.2018, 0.8589], ["Y", 0.1062, 0.7274, 0.7903], ["O", 0.3265, 0.9735, 0.639], ["O", 0.5122, 0.5233, 0.5394], ["O", 0.7283, 0.7303, 0.8517], ["Y", 0.821, 0.1302, 0.365], ["O", 0.5349, 0.147, 0.3539], ["Y", 0.3342, 0.0146, 0.7261], ["O", 0.9877, 0.3769, 0.2498], ["O", 0.9213, 0.5049, 0.5195], ["Y", 0.1363, 0.773, 0.6307], ["O", 0.2954, 0.1261, 0.5459], ["Y", 0.7369, 0.6561, 0.7725], ["O", 0.2156, 0.1169, 0.7098], ["O", 0.7562, 0.8322, 0.7198], ["O", 0.9394, 0.8411, 0.305], ["Y", 0.0279, 0.7279, 0.4677], ["O", 0.5241, 0.5653, 0.661], ["Ga", 0.6224, 0.7538, 0.6697], ["O", 0.3618, 0.7697, 0.8138], ["O", 0.8621, 0.9597, 0.3843], ["O", 0.0543, 0.2317, 0.365], ["O", 0.6568, 0.7104, 0.3176], ["O", 0.1004, 0.7804, 0.2118], ["O", 0.0135, 0.0015, 0.4856], ["Y", 0.6612, 0.2819, 0.4155], ["O", 0.6285, 0.4298, 0.7449], ["Ga", 0.9077, 0.3343, 0.5022], ["O", 0.581, 0.6875, 0.4553], ["O", 0.6511, 0.9501, 0.8106], ["Ga", 0.4355, 0.7101, 0.4283], ["O", 0.8579, 0.3764, 0.7136], ["Ga", 0.8066, 0.8918, 0.3139], ["O", 0.2481, 0.472, 0.6951], ["O", 0.8642, 0.5593, 0.8226], ["Y", 0.1419, 0.6344, 0.2664], ["O", 0.4997, 0.6069, 0.7732], ["O", 0.1151, 0.6042, 0.4442], ["O", 0.8767, 0.7019, 0.4114], ["O", 0.0915, 0.3699, 0.4949], ["O", 0.8394, 0.7118, 0.522], ["O", 0.3525, 0.5272, 0.4033], ["O", 0.2549, 0.0902, 0.3376], ["Y", 0.7404, 0.3333, 0.79], ["Y", 0.7131, 0.0384, 0.7346], ["Y", 0.1788, 0.4152, 0.8491], ["Y", 0.5373, 0.7374, 0.5389], ["O", 0.357, 0.5466, 0.8892], ["Y", 0.1255, 0.4423, 0.4021], ["O", 0.2112, 0.7705, 0.7134], ["Y", 0.672, 0.337, 0.669], ["O", 0.0717, 0.4466, 0.6067], ["Ga", 0.5022, 0.4465, 0.604], ["Y", 0.4698, 0.9954, 0.8327], ["Y", 0.1663, 0.2183, 0.5185], ["Y", 0.0391, 0.3437, 0.7389], ["O", 0.3466, 0.6743, 0.5976], ["O", 0.7934, 0.2027, 0.5493], ["O", 0.2363, 0.8321, 0.3072], ["Y", 0.4867, 0.4538, 0.4508], ["Y", 0.5088, 0.9443, 0.6257], ["Y", 0.3437, 0.6714, 0.7414], ["O", 0.8147, 0.215, 0.4479], ["O", 0.3701, 0.7262, 0.4899], ["O", 0.1411, 0.133, 0.2374], ["Ga", 0.7537, 0.5153, 0.5328], ["O", 0.8189, 0.0515, 0.2907], ["Y", 0.3453, 0.9826, 0.5087], ["Y", 0.802, 0.8312, 0.4497], ["O", 0.5208, 0.8393, 0.6963], ["Y", 0.5159, 0.7202, 0.8505], ["O", 0.9639, 0.7863, 0.7538], ["Y", 0.7824, 0.1077, 0.8662], ["O", 0.3537, 0.3952, 0.2946], ["O", 0.265, 0.9515, 0.8033], ["O", 0.0264, 0.1259, 0.5895], ["O", 0.5166, 0.9575, 0.5472], ["O", 0.1615, 0.7823, 0.5463], ["O", 0.2151, 0.9284, 0.437], ["Y", 0.138, 0.9411, 0.2734], ["Y", 0.4595, 0.2799, 0.3167], ["Y", 0.2446, 0.1366, 0.6239], ["O", 0.6457, 0.4024, 0.4804], ["O", 0.9226, 0.5757, 0.2889], ["Y", 0.3969, 0.3946, 0.729], ["Y", 0.3617, 0.9445, 0.3725], ["Ga", 0.6697, 0.0627, 0.5019], ["O", 0.6867, 0.849, 0.6087], ["O", 0.9286, 0.1337, 0.6969], ["Y", 0.4232, 0.6109, 0.3189], ["O", 0.733, 0.9322, 0.5086], ["O", 0.0271, 0.8912, 0.6335], ["Ga", 0.2543, 0.4924, 0.6254], ["Y", 0.9065, 0.2226, 0.6201], ["Y", 0.894, 0.9092, 0.5658], ["O", 0.8675, 0.2205, 0.7951], ["O", 0.4537, 0.2937, 0.6561], ["O", 0.1852, 0.5146, 0.3238], ["O", 0.5883, 0.4269, 0.3761], ["O", 0.3578, 0.6671, 0.244], ["O", 0.5538, 0.1168, 0.755], ["O", 0.8405, 0.3404, 0.3558], ["Y", 0.1216, 0.2994, 0.2853], ["Y", 0.7938, 0.6203, 0.3386], ["O", 0.6814, 0.1376, 0.654], ["O", 0.6618, 0.3375, 0.2659], ["Y", 0.9872, 0.9617, 0.7082], ["O", 0.2924, 0.359, 0.5981], ["O", 0.2165, 0.3314, 0.7826], ["H", 0.0919, 0.1144, 0.2052], ["H", 0.0011, 0.7287, 0.2045], ["H", 0.4264, 0.7318, 0.2204], ["H", 0.673, 0.3739, 0.2316], ["H", 0.0405, 0.1982, 0.9225], ["H", 0.7994, 0.7781, 0.8772], ["H", 0.5228, 0.9059, 0.9342], ["H", 0.842, 0.5628, 0.8579]]}, "definitions": "The barrier for holes is the channel's valence edge less the insulator's, and that for electrons is the insulator's conduction edge less the channel's. By our own rule, the glass's valence edge passes over one filled level for every 20 anions, which in oxides usually puts it 0.2 to 0.7 eV under the highest, and with nitrogen can put it further. Its conduction edge passes over up to as many empty levels that are spread over fewer than ten atoms.", "run_times": ["r²SCAN and HSE06 on the channel in our DFT code, 2 runs (3 to 12 atoms): 8 to 30 s each on 16 vCPUs (AMD EPYC, Intel Xeon).", "melt, quench and vibrations of the glass with PET-MAD, 6 runs (100 atoms): 1,269 to 1,953 s each on 4 vCPUs (AMD EPYC).", "r²SCAN relaxation of the glass in our DFT code, 6 runs (100 atoms): 99 to 642 s each on 16 vCPUs (AMD EPYC, Intel Xeon).", "levels of the glass in our DFT code, once with HSE06 and twice with dielectric-dependent PBE0, 6 runs (100 atoms): 203 to 307 s each on 16 vCPUs (AMD EPYC).", "melt and quench of the film with PET-MAD, 16 runs (127 atoms): 789 to 1,970 s each on 4 vCPUs (AMD EPYC, Intel Xeon).", "relaxation of the sheet on the film with PET-MAD and D3, 16 runs (163 atoms): 282 to 699 s each on 4 vCPUs (AMD EPYC, Intel Xeon).", "r²SCAN+rVV10 relaxation of the stack in our DFT code, 16 runs (163 atoms): 71 to 140 s each on 16 vCPUs (AMD EPYC)."]}